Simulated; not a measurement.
{"formula": "PtAu4", "space_group": "I4/m", "property": "Mössbauer parameters", "of": {"nucleus": "197Au"}, "method": {"name": "r²SCAN", "program": "dft", "known_error": "Those of linear gold(I) were 11 to 38% too small, and those of square-planar gold(III) up to 1.9 mm/s off, most of all where the measured one is near zero."}, "notes": ["Spin–orbit coupling is left out, which can move the gradients at and beside Pt and Au. In our tests it moved some heavy elements' by next to nothing, and Bi's in Bi₂Se₃ by over half.", "Where the asymmetry is near 1, the signs and Vzz's axis say little."], "structure": {"cell": {"a": 6.437, "c": 4.104}, "sites": [["Pt", "2a", 0, 0, 0], ["Au", "8h", 0.2018, 0.3988, 0]], "relaxed_in": "r²SCAN", "starting_structure": "a calculated one from the Alexandria database"}, "values": {"sites": {"Au": {"isomer_shift_mm_per_s": null, "quadrupole_splitting_mm_per_s": 0.36, "Vzz_1e21_V_per_m2": 3.02, "asymmetry": 0.92, "Vzz_axis": "at right angles to c"}}}, "ground_state": {"method": "r²SCAN", "program": "dft", "energy_above_hull_meV_per_atom": 22, "magnetic_order": "none"}, "notes_on_the_results": {"notes": ["The parameters are for atoms at rest. Velocities are for the γ ray of 77.3 keV. The splitting has the sign of eQVzz, for the ground level's tabulated quadrupole moment Q of +547 mb (Stone, IAEA, INDC(NDS)-0833, 2021).", "At Au the isomer shift comes out as −0.86 mm/s.", "By Löwdin's projections in the DFT code, Au's d orbitals hold 9.75 electrons, and dxy + dx²−y² − (dxz + dyz)/2 − dz² is 0.00, with z along the axis of Vzz. These counts move charge from anions to cations, so they compare only between sites with like neighbours, and to about 0.03 electron. A positive imbalance makes Vzz more positive, but uneven p orbitals, which aren't counted, often outweigh it.", "The isomer shift is against a source in Pt, from the density at the nucleus by a straight line that is fitted to the measured shifts of 12 sites. It misses those by nearly a fifth of their range, so the shift isn't given as a value."]}, "run_times": {"this_property": ["r²SCAN single point with electric field gradients (5 atoms, 4,860 k-points): 73 s on 4 vCPUs (Intel Xeon).", "r²SCAN single point with electric field gradients on a coarser k-mesh as a check (5 atoms, 2,592 k-points): 48 s on 4 vCPUs (Intel Xeon).", "r²SCAN single point (5 atoms, 1,215 k-points): 22 s on 4 vCPUs (AMD EPYC).", "Together these used 9.5 vCPU-minutes."]}}